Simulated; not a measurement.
{"formula": "ScInSe2", "space_group": "R-3m", "property": "Seebeck coefficient against doping and temperature", "of": {"carriers": "electrons"}, "method": {"name": "Boltzmann equation at a constant relaxation time, on HSE06's bands with spin–orbit coupling", "program": "The DFT code and BoltzTraP2 26.3.1", "known_error": "In our tests on 16 doped crystals with gaps under 1 eV in r²SCAN, it missed 66 measured coefficients by 20 μV/K in the median, and nine in ten by under 70. Our tests had bands that were fitted to HSE06's levels at fewer k-points."}, "notes": ["The undoped values hang on the gap, and the coefficient above all on the assumption that electrons and holes have the same relaxation time. At 300 K they hold only for a perfect crystal, since a real one's defects can outnumber so few carriers.", "Each mass is that of one parabolic band with as many electrons and the same conductivity or Seebeck coefficient. Those are of the electrons alone, and count the undoped crystal's own among them.", "The values without an axis are for grains of all orientations side by side.", "While one sign of carrier conducts, the coefficient depends on how the relaxation time changes with energy, and not on its length. The second set of values has scattering in proportion to the density of states, which in doped crystals missed measurements by more, nearly always falling short, and sometimes had the wrong sign.", "Doping only moves the Fermi level in the static crystal's bands, which is crude at 10²¹ per cm³. Phonon drag and polarons are left out, and whether the crystal can be so doped or so heated isn't calculated."], "caution": "Some of these results are doubtful; see the notes after them.", "values": {"net_doping_per_cm3": [1e+18, 1e+19, 1e+20, 1e+21], "seebeck_coefficient_microvolt_per_K": {"300 K": [-572, -375, -187, -64], "600 K": [-145, -458, -278, -119], "900 K": [118, -186, -332, -164]}, "seebeck_coefficient_with_scattering_by_density_of_states_microvolt_per_K": {"300 K": [-529, -333, -147, -24], "600 K": [413, -210, -216, -59], "900 K": [278, 299, -151, -93]}, "seebeck_coefficient_by_axis_microvolt_per_K": {"a": {"300 K": [-581, -384, -196, -76], "600 K": [-328, -482, -296, -134], "900 K": [-27, -333, -354, -178]}, "c": {"300 K": [-560, -363, -173, -32], "600 K": [53, -414, -242, -74], "900 K": [232, 21, -276, -114]}}, "conductivity_over_relaxation_time_1e18_per_ohm_m_s": {"300 K": [0.033, 0.33, 3.3, 32], "600 K": [0.07, 0.33, 3.2, 30], "900 K": [0.61, 0.55, 3.1, 29]}, "conductivity_over_relaxation_time_by_axis_1e18_per_ohm_m_s": {"a": {"300 K": [0.029, 0.29, 3.0, 35], "600 K": [0.054, 0.32, 3.2, 35], "900 K": [0.4, 0.49, 3.3, 34]}, "c": {"300 K": [0.041, 0.41, 4.0, 25], "600 K": [0.1, 0.34, 3.2, 22], "900 K": [1.0, 0.69, 2.6, 19]}}, "undoped_seebeck_coefficient_microvolt_per_K": {"300 K": 464, "600 K": 224, "900 K": 146}, "undoped_seebeck_coefficient_with_scattering_by_density_of_states_microvolt_per_K": {"300 K": 763, "600 K": 393, "900 K": 270}, "undoped_seebeck_coefficient_by_axis_microvolt_per_K": {"a": {"300 K": 270, "600 K": 78, "900 K": 15}, "c": {"300 K": 585, "600 K": 323, "900 K": 242}}, "undoped_conductivity_over_relaxation_time_1e18_per_ohm_m_s": {"300 K": 0.00041, "600 K": 0.086, "900 K": 0.65}, "undoped_conductivity_over_relaxation_time_by_axis_1e18_per_ohm_m_s": {"a": {"300 K": 0.00024, "600 K": 0.052, "900 K": 0.41}, "c": {"300 K": 0.00075, "600 K": 0.15, "900 K": 1.1}}, "undoped_carriers_of_each_sign_per_cm3": {"300 K": 2400000000000000.0, "600 K": 5.3e+17, "900 K": 4.2e+18}, "fermi_level_above_the_conduction_band_bottom_eV": {"300 K": [-0.11, -0.05, 0.03, 0.18], "600 K": [-0.26, -0.15, -0.02, 0.16], "900 K": [-0.34, -0.27, -0.09, 0.13]}, "conductivity_mass_in_electron_masses": {"300 K": [0.85, 0.85, 0.85, 0.89], "600 K": [0.87, 0.87, 0.88, 0.93], "900 K": [0.92, 0.92, 0.92, 0.98]}, "seebeck_mass_in_electron_masses": {"300 K": [1.8, 1.8, 1.8, 2.2], "600 K": [2.0, 2.0, 2.0, 2.2], "900 K": [2.1, 2.1, 2.2, 2.3]}, "highest_power_factor_over_relaxation_time_1e10_W_per_m_K2_s": {"300 K": 13, "600 K": 43, "900 K": 78}, "doping_at_that_power_factor_per_cm3": {"300 K": 1e+21, "600 K": 1e+21, "900 K": 1e+21}, "seebeck_coefficient_at_that_power_factor_microvolt_per_K": {"300 K": -64, "600 K": -119, "900 K": -164}, "with_a_coefficient_of_at_least_100_microvolt_per_K": {"highest_power_factor_over_relaxation_time_1e10_W_per_m_K2_s": {"300 K": 13}, "doping_at_that_power_factor_per_cm3": {"300 K": 2e+20}, "seebeck_coefficient_at_that_power_factor_microvolt_per_K": {"300 K": -128}}, "gap_of_these_bands_eV": 0.45}, "structure": {"cell": {"a": 3.896, "c": 22.827}, "sites": [["Sc", "3a", 0, 0, 0], ["In", "3b", 0, 0, 0.5], ["Se", "6c", 0, 0, 0.2665]], "relaxed_in": "r²SCAN+rVV10", "starting_structure": "a calculated one, made by putting other elements into a structure from the Materials Project or the Crystallography Open Database and relaxing it with the learned potential PET-OMat"}, "ground_state": {"method": "r²SCAN+rVV10", "program": "dft", "energy_above_hull_meV_per_atom": 36, "magnetic_order": "none"}, "notes_on_the_results": {"notes": ["HSE06's levels were calculated at every k-point. A rough fit to them, from r²SCAN's bands, served only to choose the first of those k-points.", "The bands have a gap of 0.45 eV, against a gap of 0.24 eV in r²SCAN with spin–orbit coupling.", "Within 0.3 eV of their bottom, the conduction bands have minima at the zone-boundary point k = (0, 0.5, 1) (3 valleys) and at the zone-boundary point k = (0, 0.5, 1) (3 valleys, 0.29 eV higher). Here k is in the reciprocal axes of the conventional cell. Valleys with a barrier of under 15 meV between them count as one. Where two bands cross, the interpolation can make the crossing look like a valley.", "The sums count the calculated bands' states within 1.2 eV of the band edges, with BoltzTraP2's limit on the Fermi function's argument (fd._FD_XMAX) set to 60. For the second set, our script finds the mean squared velocity at each energy in bins of 0.005 meV, on up to eight randomly shifted k-meshes.", "BoltzTraP2 interpolated the bands from 238 k-points that symmetry leaves distinct, and misses further points near the edges by about 1 meV. As a check, the sums were repeated with those further points in the interpolation, with other random shifts. That changes the given tables of Seebeck coefficients and conductivities by 1% or less, with a coefficient's size taken as at least 86 μV/K and at most 500.", "The undoped crystal's own electrons and holes change the coefficient by 10 μV/K or more up to 10¹⁹ per cm³ at 600 K and up to 10¹⁹ at 900 K, and the second set's often at heavier doping and lower temperature too. Those values, of which some even have their sign reversed, hang on the gap, and on giving electrons and holes the same relaxation time.", "The highest power factor is sought among the dopings of 10¹⁷ to 10²¹ per cm³ that give the coefficient the carriers' own sign, and leave the Fermi level within 0.5 eV of the gap. At 300, 600 and 900 K it is still rising at one of those limits. At 300 K its coefficient is under 100 μV/K in size, so the carriers' own conduction of heat would leave a poor thermoelectric.", "The remaining notes are on the crystal's structure and ground state.", "In r²SCAN+rVV10, a gap as narrow as this crystal's is often half the real one, or less."]}, "run_times": {"this_property": ["r²SCAN single point, 2 runs (4 atoms): 4 s (400 k-points) and 6 s (100 k-points) on 4 vCPUs.", "r²SCAN single point with band energies, 2 runs (4 atoms, 256 k-points): 5 s (bands at 53 k-points) and 6 s (bands at 150 k-points) on 4 vCPUs (AMD EPYC 9R45).", "r²SCAN+SOC single point with band energies, 7 runs (4 atoms, 242 k-points): from 8 s (bands at 8 k-points) to 23 s (bands at 50 k-points) on 4 vCPUs (Intel Xeon), summing to 99 s.", "r²SCAN+SOC single point with band energies (4 atoms, 242 k-points, bands at 152 k-points): 13 s on 16 vCPUs (AMD EPYC).", "Gaussian-process model of a hybrid's correction to the bands, 5 runs: 1 to 2 s each on 4 vCPUs (AMD EPYC), summing to 7 s.", "HSE06+SOC single point with band energies, 4 runs (4 atoms, 81 k-points, light settings): from 31 s to 69 s (both of those: bands at 18 k-points) on 16 vCPUs (AMD EPYC), summing to 3.7 min.", "HSE06+SOC single point with band energies, 4 runs (4 atoms, 81 k-points, light settings): from 2.1 min (bands at 120 k-points) to 14 min (bands at 29 k-points) on 16 vCPUs (Intel Xeon), summing to 20 min.", "BoltzTraP2, band interpolation and Boltzmann transport, 2 runs (4 atoms, 3 bands): 20 s (238 irreducible k-points) and 20 s (278 irreducible k-points) on 4 vCPUs (AMD EPYC).", "BoltzTraP2, band interpolation and search for valleys (4 atoms, 3 bands, 238 irreducible k-points): 12 s on 4 vCPUs (AMD EPYC).", "Together these used 6.6 vCPU-hours."]}}